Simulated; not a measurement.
{"material": "Pnma GeSe(001) on P-3m1 CaMg₂As₂(0001)", "family": "junctions of semiconductors and insulators", "design": {"substrate": "CaMg2As2", "film": "GeSe", "fit": 1}, "method": "One abrupt interface between two stoichiometric slabs in vacuum, at 0 K, with the film strained to the substrate. Indices are on the axes of each space group's standard setting. Each crystal was relaxed beforehand in r²SCAN+rVV10 in VASP. The learned potential PET-MAD ranked its faces and endings, and with D3 chose the arrangement, and but for magnetic metals and some other magnets set the film's thinning and inner displacements and each slab's far face, which DFT holds as they are. r²SCAN+rVV10 in our DFT code (PAW, 480 eV, dipole correction) relaxed up to 6 Å on each side of the interface, and the same atoms of each slab alone, for up to three pairs of endings. The values are those of the pair with the highest work of separation less the cost of its two cuts, which is the potential's less what the bare slabs gain in DFT. Band edges are those of the unstrained bulk crystals in HSE06, plus any spin–orbit shift from r²SCAN in VASP, lined up by the atoms' potentials in each slab's middle, and followed to the interface along any field there.", "check_against_measurements": {"summary": "The valence offsets were compared with published measurements on 103 pairs, whatever face was measured, and the conduction offsets on 40, many of them derived from measured gaps. They were 0.91 and 0.93 eV off (root mean square). Half of the valence offsets were within 0.38 eV, but 19 missed by over 1 eV, and the worst by 3.9 eV. Sorted afterwards, those with a face that is said to be made neutral by a partly filled plane, or with a warning of a field, did no better than predicting no change, and those with a gap of over 6 eV were about 1.2 eV off. The work and the dipole are unchecked. About a fifth of the library was added after this comparison: most of its magnets, ordered alloys and semimetals, every crystal of over 24 atoms, and those with Pr, Nd or a noble gas.", "properties": {"valence offset": {"bar": "missed, with a mean error in a change of 0.92 eV, against a bar of 0.35 and 1.76 for predicting no change", "least_change_taken_as_resolved": "0.95 eV"}, "conduction offset": {"bar": "missed, with a mean error in a change of 0.70 eV, against a bar of 0.35 and 1.42 for predicting no change", "least_change_taken_as_resolved": "0.95 eV"}}}, "warnings": ["Nothing tests how far the two crystals would react in time, or whether this interface could be grown. Other faces, endings or oxygen contents can give very different values."], "caution": "Some of these results are doubtful; see the notes after them.", "substrate": {"formula": "CaMg2As2", "space_group": "P-3m1", "lattice_lengths_A": [4.335, 4.335, 7.099], "face": "(0001)", "cells_in_the_ending": 1, "outer_planes_before_relaxing": "Mg, As at 0.8 Å, Ca at 2.6 Å", "on_the_relaxed_bare_face": "each element's outermost atom lies at a depth of 0.0 Å for Mg, 0.6 Å for As and 2.5 Å for Ca", "hse06_gap_eV": 1.84, "r2scan_rvv10_gap_without_spin_orbit_coupling_eV": 1.64, "spin_orbit_coupling_included": true, "bare_ionisation_energy_eV": 3.95, "bare_electron_affinity_eV": 2.11}, "film": {"formula": "GeSe", "space_group": "Pnma", "lattice_lengths_A": [10.904, 3.785, 4.571], "face": "(001)", "cells_in_the_ending": 1, "outer_planes_before_relaxing": "Ge, Se₂ at 1.8 Å, Ge at 2.3 Å", "on_the_relaxed_bare_face": "each element's outermost atom lies at a depth of 0.0 Å for Ge and 1.3 Å for Se", "note": "The lattice lengths are the unstrained crystal's, and the bare levels the strained film's.", "hse06_gap_eV": 1.33, "r2scan_rvv10_gap_without_spin_orbit_coupling_eV": 1.04, "spin_orbit_coupling_included": true, "bare_ionisation_energy_eV": 4.86, "bare_electron_affinity_eV": 3.53}, "fit": "2 cells of GeSe(001) on 5 of CaMg₂As₂(0001), with [010] along [1-100], in 81.4 Å² and 155 atoms; the film is strained by −0.6% and −0.8% in the plane and +0.9% along its normal", "values": {"valence_offset_eV": 0.02, "conduction_offset_eV": -0.49, "work_of_separation_J_per_m2": 0.52, "shortest_distance_across_A": 2.56, "interface_dipole_eV": 0.93, "alignment": "between types I and II, as the two valence edges are nearly level"}, "standard_errors": {}, "definitions": {"valence_offset_eV": "The film's valence edge less the substrate's.", "conduction_offset_eV": "The film's conduction edge less the substrate's.", "work_of_separation_J_per_m2": "The energy to part the interface into two relaxed slabs, with the film still strained.", "shortest_distance_across_A": "The shortest distance between an atom of the substrate and one of the film.", "interface_dipole_eV": "How far joining raises the film's levels against the substrate's, from where a common vacuum level puts them."}, "search": ["the learned potential PET-MAD, with D3's dispersion, relaxed 32 placings, and has a work of separation of 0.48 J/m² for this one", "CaMg₂As₂ ends, before relaxing and in one cell of its face, in Mg, As at 0.8 Å, Ca at 2.6 Å", "GeSe ends, before relaxing and in one cell of its face, in Ge, Se₂ at 1.8 Å, Ge at 2.3 Å"], "other_endings": [], "bonding": "shortest distance across 2.56 Å (Se–Mg, the film's atom first); contacts within 1.17 times their covalent radii and 0.7 Å of both atoms' shortest: Se–Mg 6.1 per nm² at 2.56–2.83 Å, Ge–As 2.5 per nm² at 2.64–2.65 Å, Ge–Mg 4.9 per nm² at 2.82–3.05 Å", "structure": {"cell_A": [[0.0, 7.509, 0.0], [-10.839, -3.755, 0.0], [0.0, 0.0, 57.6]], "symbols": "Mg As Ca As Mg Mg As Ca As Mg Mg As Ca As Mg Mg As Ca As Mg Mg As Ca As Mg Mg As Ca As Mg Mg As Ca As Mg Mg As Ca As Mg Mg As Ca As Mg Mg As Ca As Mg Mg As Ca As Mg Mg As Ca As Mg Mg As Ca As Mg Mg As Ca As Mg Mg As Ca As Mg Ge Se Se Ge Ge Se Se Ge Ge Se Se Ge Ge Se Se Ge Ge Se Se Ge Ge Se Se Ge Ge Se Se Ge Ge Se Se Ge Ge Se Se Ge Ge Se Se Ge Ge Se Se Ge Ge Se Se Ge Ge Se Se Ge Ge Se Se Ge Ge Se Se Ge Ge Se Se Ge Ge Se Se Ge Ge Se Se Ge Ge Se Se Ge Ge Se Se Ge", "substrate_atoms": 75, "positions_from_the_learned_potential_A": [[-6.51, 1.26, 6.83], [-8.67, 2.51, 7.45], [-8.67, 0.0, 9.28], [-6.5, 1.25, 11.03], [-8.67, 2.5, 11.85], [-6.5, 1.25, 13.75], [-8.67, 2.5, 14.57], [-8.67, 0.0, 16.35], [-6.5, 1.25, 18.13], [-8.67, 2.5, 18.95], [-6.5, 1.25, 20.85], [-8.66, 2.5, 21.68], [-8.69, -0.02, 23.39], [-6.49, 1.11, 25.22], [-8.82, 2.63, 26.11], [-2.17, 1.26, 6.83], [-4.34, 2.51, 7.45], [-4.33, 0.0, 9.28], [-2.17, 1.25, 11.03], [-4.34, 2.5, 11.85], [-2.17, 1.25, 13.75], [-4.34, 2.5, 14.57], [-4.34, 0.0, 16.35], [-2.17, 1.25, 18.13], [-4.34, 2.5, 18.95], [-2.17, 1.25, 20.85], [-4.34, 2.51, 21.69], [-4.32, -0.02, 23.36], [-2.13, 1.22, 25.22], [-4.22, 2.46, 26.08], [-4.34, 5.01, 6.83], [-6.5, -1.25, 7.45], [-6.5, 3.76, 9.28], [-4.34, 5.01, 11.03], [-6.5, -1.25, 11.85], [-4.34, 5.01, 13.75], [-6.5, -1.25, 14.57], [-6.5, 3.75, 16.35], [-4.34, 5.01, 18.13], [-6.5, -1.25, 18.95], [-4.34, 5.01, 20.85], [-6.5, -1.25, 21.65], [-6.52, 3.84, 23.49], [-4.33, 5.0, 25.22], [-7.68, -0.73, 26.69], [-8.67, -2.5, 6.83], [-0.0, 2.51, 7.45], [-10.84, -3.75, 9.28], [-8.67, -2.5, 11.03], [0.0, 2.5, 11.85], [-8.67, -2.5, 13.75], [0.0, 2.5, 14.57], [0.0, 0.0, 16.35], [-8.67, -2.5, 18.13], [0.0, 2.5, 18.95], [-8.67, -2.5, 20.85], [-0.01, 2.5, 21.64], [-0.02, 0.0, 23.43], [-8.74, -2.46, 25.08], [-0.03, 2.53, 26.13], [-0.0, 5.01, 6.83], [-2.17, 6.26, 7.45], [-2.16, 3.76, 9.28], [-10.84, 1.25, 11.03], [-2.17, 6.26, 11.85], [0.0, 5.01, 13.75], [-2.17, 6.26, 14.57], [-2.17, 3.75, 16.35], [0.0, 5.01, 18.13], [-2.17, 6.26, 18.95], [0.0, 5.01, 20.85], [-2.17, 6.25, 21.66], [-2.12, 3.74, 23.46], [-10.81, 1.23, 25.18], [-2.06, 6.21, 26.03], [-1.18, 0.02, 50.77], [-0.16, 1.9, 49.4], [-3.4, 3.78, 49.48], [-8.44, -1.86, 48.92], [-3.0, 5.65, 47.8], [-8.74, 3.77, 47.25], [-5.49, -1.86, 47.16], [-0.42, 0.01, 46.59], [-5.76, 3.77, 45.46], [-0.09, 1.89, 44.9], [-3.29, 3.77, 44.78], [-8.44, -1.86, 44.3], [-3.02, 5.65, 43.07], [-8.71, 3.77, 42.59], [-5.51, -1.87, 42.47], [-0.36, 0.01, 41.99], [-5.78, 3.75, 40.77], [-0.09, 1.89, 40.29], [-3.29, 3.77, 40.17], [-8.44, -1.86, 39.69], [-3.02, 5.65, 38.46], [-8.71, 3.77, 37.98], [-5.51, -1.87, 37.86], [-0.36, 0.01, 37.38], [-5.78, 3.75, 36.15], [-0.09, 1.89, 35.67], [-3.29, 3.77, 35.55], [-8.44, -1.86, 35.07], [-3.02, 5.65, 33.84], [-8.71, 3.77, 33.36], [-5.52, -1.81, 33.2], [-0.35, -0.06, 32.81], [-5.8, 3.84, 31.48], [-0.18, 1.81, 31.13], [-3.3, 3.97, 30.95], [-8.66, -1.97, 30.2], [-3.23, 5.8, 29.2], [-8.98, 3.51, 28.64], [-5.85, -1.58, 28.68], [-6.4, 3.95, 27.27], [-1.18, 3.78, 50.77], [-0.16, 5.65, 49.4], [-3.4, 0.02, 49.48], [-8.44, 1.89, 48.92], [-3.0, 1.9, 47.8], [-8.74, 0.01, 47.25], [-5.49, 1.89, 47.16], [-0.42, 3.77, 46.59], [-5.76, 0.01, 45.46], [-0.09, 5.65, 44.9], [-3.29, 0.02, 44.78], [-8.44, 1.89, 44.3], [-3.02, 1.9, 43.07], [-8.71, 0.01, 42.59], [-5.51, 1.89, 42.47], [-0.36, 3.76, 41.99], [-5.78, -0.0, 40.77], [-0.09, 5.65, 40.29], [-3.29, 0.02, 40.17], [-8.44, 1.89, 39.69], [-3.02, 1.9, 38.46], [-8.71, 0.01, 37.98], [-5.51, 1.89, 37.86], [-0.36, 3.76, 37.38], [-5.78, -0.0, 36.15], [-0.09, 5.65, 35.67], [-3.29, 0.02, 35.55], [-8.44, 1.89, 35.07], [-3.02, 1.9, 33.84], [-8.71, 0.01, 33.36], [-5.5, 1.97, 33.19], [-0.36, 3.75, 32.79], [-5.82, 0.1, 31.52], [-0.14, 5.6, 31.05], [-3.3, 0.13, 30.85], [-8.63, 1.6, 30.18], [-2.82, 2.12, 29.29], [-9.46, -0.25, 28.49], [-5.22, 2.11, 28.53], [-4.72, -0.34, 26.67]], "relaxed_positions_A": [[-6.51, 1.26, 6.83], [-8.67, 2.51, 7.45], [-8.67, 0.0, 9.28], [-6.5, 1.25, 11.03], [-8.67, 2.5, 11.85], [-6.5, 1.25, 13.75], [-8.67, 2.5, 14.57], [-8.67, 0.0, 16.35], [-6.5, 1.25, 18.13], [-8.67, 2.5, 18.95], [-6.5, 1.25, 20.85], [-8.66, 2.5, 21.69], [-8.69, 0.0, 23.42], [-6.5, 1.21, 25.31], [-8.83, 2.66, 26.25], [-2.17, 1.26, 6.83], [-4.34, 2.51, 7.45], [-4.33, 0.0, 9.28], [-2.17, 1.25, 11.03], [-4.34, 2.5, 11.85], [-2.17, 1.25, 13.75], [-4.34, 2.5, 14.57], [-4.34, 0.0, 16.35], [-2.17, 1.25, 18.13], [-4.34, 2.5, 18.95], [-2.17, 1.25, 20.85], [-4.34, 2.5, 21.69], [-4.34, -0.0, 23.45], [-2.07, 1.19, 25.24], [-3.99, 2.64, 26.08], [-4.34, 5.01, 6.83], [-6.5, -1.25, 7.45], [-6.5, 3.76, 9.28], [-4.34, 5.01, 11.03], [-6.5, -1.25, 11.85], [-4.34, 5.01, 13.75], [-6.5, -1.25, 14.57], [-6.5, 3.75, 16.35], [-4.34, 5.01, 18.13], [-6.5, -1.25, 18.95], [-4.34, 5.01, 20.85], [-6.5, -1.24, 21.66], [-6.49, 3.81, 23.39], [-4.37, 5.0, 25.18], [-7.74, -0.57, 26.77], [-8.67, -2.5, 6.83], [-0.0, 2.51, 7.45], [-10.84, -3.75, 9.28], [-8.67, -2.5, 11.03], [0.0, 2.5, 11.85], [-8.67, -2.5, 13.75], [0.0, 2.5, 14.57], [0.0, 0.0, 16.35], [-8.67, -2.5, 18.13], [0.0, 2.5, 18.95], [-8.67, -2.5, 20.85], [0.01, 2.5, 21.66], [-0.0, -0.03, 23.47], [-8.63, -2.43, 25.16], [-0.02, 2.53, 26.23], [-0.0, 5.01, 6.83], [-2.17, 6.26, 7.45], [-2.16, 3.76, 9.28], [-10.84, 1.25, 11.03], [-2.17, 6.26, 11.85], [0.0, 5.01, 13.75], [-2.17, 6.26, 14.57], [-2.17, 3.75, 16.35], [0.0, 5.01, 18.13], [-2.17, 6.26, 18.95], [0.0, 5.01, 20.85], [-2.17, 6.25, 21.68], [-2.09, 3.73, 23.45], [-10.83, 1.25, 25.26], [-2.14, 6.22, 26.2], [-1.21, -0.03, 50.82], [-0.19, 1.85, 49.46], [-3.43, 3.72, 49.53], [-8.46, -1.91, 48.97], [-3.03, 5.6, 47.85], [-8.77, 3.72, 47.3], [-5.51, -1.91, 47.21], [-0.45, -0.04, 46.64], [-5.79, 3.72, 45.51], [-0.12, 1.84, 44.95], [-3.32, 3.72, 44.84], [-8.47, -1.91, 44.36], [-3.05, 5.6, 43.12], [-8.73, 3.72, 42.64], [-5.54, -1.92, 42.53], [-0.39, -0.05, 42.05], [-5.81, 3.7, 40.82], [-0.12, 1.84, 40.34], [-3.32, 3.72, 40.22], [-8.47, -1.91, 39.74], [-3.05, 5.6, 38.51], [-8.73, 3.72, 38.03], [-5.54, -1.92, 37.91], [-0.39, -0.05, 37.43], [-5.81, 3.7, 36.2], [-0.12, 1.84, 35.72], [-3.32, 3.72, 35.61], [-8.47, -1.91, 35.13], [-3.05, 5.6, 33.9], [-8.73, 3.72, 33.42], [-5.54, -1.86, 33.21], [-0.39, -0.1, 32.89], [-5.83, 3.77, 31.51], [-0.2, 1.79, 31.23], [-3.33, 3.94, 30.92], [-8.71, -2.07, 30.15], [-3.4, 5.75, 29.12], [-9.49, 3.54, 28.63], [-5.96, -1.56, 28.69], [-6.33, 4.21, 26.76], [-1.21, 3.73, 50.82], [-0.19, 5.6, 49.46], [-3.43, -0.03, 49.53], [-8.46, 1.84, 48.97], [-3.03, 1.85, 47.85], [-8.77, -0.04, 47.3], [-5.51, 1.84, 47.21], [-0.45, 3.71, 46.64], [-5.79, -0.04, 45.51], [-0.12, 5.59, 44.95], [-3.32, -0.04, 44.84], [-8.47, 1.84, 44.36], [-3.05, 1.85, 43.12], [-8.73, -0.04, 42.64], [-5.54, 1.83, 42.53], [-0.39, 3.71, 42.05], [-5.81, -0.05, 40.82], [-0.12, 5.59, 40.34], [-3.32, -0.04, 40.22], [-8.47, 1.84, 39.74], [-3.05, 1.85, 38.51], [-8.73, -0.04, 38.03], [-5.54, 1.83, 37.91], [-0.39, 3.71, 37.43], [-5.81, -0.05, 36.2], [-0.12, 5.59, 35.72], [-3.32, -0.04, 35.61], [-8.47, 1.84, 35.13], [-3.05, 1.85, 33.9], [-8.73, -0.04, 33.42], [-5.52, 1.91, 33.25], [-0.39, 3.68, 32.91], [-5.84, 0.06, 31.53], [-0.22, 5.52, 31.18], [-3.33, 0.02, 30.88], [-8.77, 1.69, 30.13], [-2.75, 2.01, 29.35], [-9.56, -0.26, 28.55], [-5.08, 2.19, 28.44], [-4.78, 0.09, 26.98]], "largest_force_eV_per_A": 0.032}, "notes_on_the_results": {"warnings": ["The joined cell has rearranged, moving an atom of Mg in CaMg₂As₂ by 1.6 Å, and another search could end elsewhere.", "The calculated cell of GeSe differs in shape from its measured one by over 5%, so the fit and the strains may not be the real crystal's."]}, "run_times": ["structure search with the learned potential PET-MAD and D3 (155 atoms): 193 s on 16 vCPUs (Intel Xeon).", "r²SCAN+rVV10 potentials and edges of a bulk crystal in our DFT code, 2 runs (5 to 8 atoms): 7 to 8 s each on 16 vCPUs (AMD EPYC).", "HSE06 band edges of a bulk crystal in our DFT code, 2 runs (5 to 8 atoms): 8 to 10 s each on 16 vCPUs (AMD EPYC).", "r²SCAN+rVV10 relaxation of a slab in our DFT code, 3 runs (75 to 155 atoms): 44 to 502 s each on 16 vCPUs (AMD EPYC, Intel Xeon).", "r²SCAN+rVV10 single point of a slab in our DFT code, 3 runs (75 to 155 atoms): 48 to 285 s each on 16 vCPUs (AMD EPYC, Intel Xeon)."]}